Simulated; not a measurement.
{"material": "amorphous Zn₆₇Ge₂₅In₈ oxide", "nominal_atomic_percent": {"Ge": 10.92, "In": 3.49, "O": 56.33, "Zn": 29.26}, "how_its_cells_were_made": "The learned potential PET-MAD-S 1.6 cooled 6 melts of about 103 atoms (starting temperature 2800 to 3700 K) at 61 to 81 K/ps, with its pressure corrected to DFT's, to 45% of their starting temperature, and then to 300 K in a few ps. VASP, in r²SCAN+rVV10 without spin, then relaxed each glass's atoms and volume at 0 K. Springs kept the hot anions from pairing. So fast a quench leaves more disorder than a real glass has, and the composition may really crystallise or unmix.", "cell": "Number 6 of 6. One cell's values scatter about the glass's.", "atoms_in_the_cell": {"Ge": 11, "In": 4, "O": 58, "Zn": 30}, "structure": {"method": "A learned potential's quench, last relaxed in r²SCAN+rVV10 by our DFT code.", "cubic_cell_side_angstrom": 10.791, "positions_angstrom": {"Ge": [[2.6, 1.81, 9.04], [8.27, 8.81, 0.81], [10.78, 8.45, 3.9], [1.49, 3.7, 3.09], [1.89, 9.45, 2.16], [0.43, 0.8, 7.05], [6.84, 1.92, 8.59], [7.77, 7.33, 7.51], [5.54, 7.63, 2.42], [10.24, 5.12, 4.94], [8.39, 1.46, 4.36]], "In": [[9.06, 3.2, 2.02], [5.67, 7.36, 9.95], [0.77, 7.62, 6.76], [3.87, 8.8, 4.85]], "O": [[2.3, 5.96, 0.15], [6.94, 6.95, 3.29], [2.86, 10.07, 3.54], [0.28, 10.04, 2.91], [1.88, 2.01, 2.79], [4.17, 4.82, 6.1], [0.82, 3.96, 4.75], [9.17, 8.11, 3.39], [0.16, 6.69, 4.9], [5.7, 3.06, 7.91], [6.79, 8.43, 8.53], [1.35, 5.58, 7.38], [8.94, 4.94, 3.8], [9.41, 1.02, 5.86], [5.79, 4.59, 3.55], [5.62, 9.16, 3.41], [2.83, 4.76, 2.9], [4.74, 0.61, 1.71], [0.11, 2.45, 7.71], [8.93, 9.65, 10.2], [0.35, 9.19, 5.46], [4.53, 10.01, 6.44], [4.48, 5.95, 8.86], [9.09, 7.26, 0.74], [6.79, 0.49, 7.52], [1.44, 1.16, 5.7], [2.9, 7.88, 6.51], [1.27, 7.81, 2.76], [7.29, 6.05, 9.06], [7.36, 1.98, 2.76], [1.86, 0.38, 8.24], [6.79, 1.29, 10.23], [9.62, 4.68, 6.5], [0.27, 4.15, 1.91], [9.86, 1.93, 0.46], [10.15, 10.45, 7.86], [6.96, 6.07, 6.51], [5.02, 3.76, 0.37], [1.62, 2.64, 10.27], [7.91, 8.59, 6.2], [1.85, 10.61, 0.79], [2.91, 2.99, 7.79], [4.11, 7.12, 3.54], [6.49, 8.44, 0.84], [4.18, 8.99, 9.42], [4.63, 1.81, 4.83], [4.02, 1.07, 9.72], [1.31, 8.35, 8.77], [7.31, 0.01, 4.52], [5.04, 6.45, 1.13], [7.53, 2.73, 5.3], [3.13, 8.48, 1.15], [8.16, 10.27, 1.8], [9.86, 1.92, 3.47], [7.96, 4.77, 1.26], [10.17, 4.68, 9.85], [8.36, 2.75, 8.52], [9.56, 7.31, 7.94]], "Zn": [[5.14, 1.93, 0.36], [8.47, 0.64, 0.19], [2.47, 7.78, 10.18], [0.97, 4.6, 0.1], [3.29, 6.06, 7.3], [7.55, 8.73, 4.3], [7.1, 5.47, 4.7], [2.9, 9.47, 7.85], [3.79, 10.28, 0.2], [5.56, 9.8, 8.11], [3.61, 1.07, 3.27], [0.59, 0.75, 4.08], [3.84, 4.94, 10.41], [5.81, 0.49, 5.72], [0.92, 1.46, 0.97], [1.39, 3.68, 6.77], [6.03, 4.97, 7.9], [8.54, 10.3, 6.79], [8.95, 2.85, 6.7], [4.11, 5.27, 4.29], [8.68, 6.39, 2.45], [6.04, 2.8, 3.95], [6.04, 4.73, 1.62], [4.32, 2.92, 6.46], [2.73, 6.58, 2.04], [8.55, 5.63, 10.42], [10.09, 2.72, 9.48], [10.34, 9.0, 9.15], [10.32, 5.47, 8.15], [6.43, 0.03, 2.5]]}}, "density": {"method": "The volume that VASP's r²SCAN+rVV10 gave after the learned potential's quench.", "known_error": "It was 4% from the measured density (root mean square) in 45 oxide glasses and dense films.", "g_per_cm3": 5.48}, "thermal_conductivity": {"method": "Calculated by the harmonic theory of Allen and Feldman, in r²SCAN+rVV10 without spin, by our plane-wave PAW DFT code. That relaxed the cell's atoms again at its volume, to 0.003 eV/Å, and found its force constants by perturbation theory, at 500 eV and Γ. They were interpolated to 4×4×4 wavevectors, with the long-ranged forces of the Born charges. A mode's diffusivity sums its couplings to the others by the heat flux, and we gave that sum's delta function a Gaussian's standard deviation of 0.95 meV, which is four spacings of the lower half of the modes. The modes have Bose–Einstein statistics, and the structure is frozen at every temperature. Anharmonicity, the long free paths of sound waves, any electrons' heat and a film's interfaces are left out.", "known_error": "It usually reads low, and it failed its check on films. For about 55 bulk oxide glasses at room temperature, it gave a median 0.8 of the measured value, and 0.65 to 1.1 for eight in ten. About a quarter of those were measured as diffusivities, which we multiplied by our own heat capacities. For 19 oxide and nitride films the median was 0.8 too, but that range was 0.5 to 1.6, and it predicted the changes between one laboratory's films no better than assuming none. In–Zn and In–Ga–Zn oxides read 0.45 to 0.75, and no oxide of Hf or Zr could be checked. Other temperatures are nearly unchecked, and the cold values can be much lower still, as Si₃N₄'s was at 100 K.", "at_300_k_w_per_m_k": 0.732, "along_x_y_and_z_at_300_k_w_per_m_k": [0.704, 0.711, 0.781], "by_temperature_w_per_m_k": {"100 K": 0.437, "150 K": 0.559, "200 K": 0.639, "250 K": 0.694, "300 K": 0.732, "400 K": 0.778, "500 K": 0.804, "600 K": 0.819}}, "dielectric_response": {"method": "Perturbation theory in r²SCAN+rVV10 by our DFT code, on a shifted 2×2×2 mesh, with the ions' part from the harmonic modes at Γ. One soft mode can dominate that part in a cell.", "known_error": "These weren't themselves checked against measurements. In 356 oxide cells both constants were a median 2% above those of a method in VASP, whose static constant erred by about 25% against measured oxides. That one was 1.6 to 1.8 times too high for five of nine films with much La or Zr, and only 0.4 to 0.6 of the four highest measured constants, those of Nb₂O₅, SrTa₂O₆, LaLuO₃ and a bismuth borate.", "electronic_dielectric_constant": 3.87, "static_dielectric_constant": 13.6, "mean_born_charges_e": {"Ge": 3.42, "In": 3.21, "O": -1.98, "Zn": 2.15}}, "run_times": ["r²SCAN+rVV10 relaxation, perturbation theory with a field and Allen–Feldman sums in our DFT code (103 atoms): 675 s on 16 vCPUs (AMD EPYC)."]}